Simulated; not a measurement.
{"formula": "TeF4", "space_group": "P2_12_12_1", "property": "Seebeck coefficient against doping and temperature", "of": {"carriers": "electrons"}, "method": {"name": "Boltzmann equation at a constant relaxation time, on HSE06's bands with spin–orbit coupling, as our own script fitted them to its levels and r²SCAN's", "program": "The DFT code and BoltzTraP2 26.3.1", "known_error": "In our only tests with gaps over 1 eV in r²SCAN, on three oxides and TiCoSb, whose gaps reach 2.2 eV, it fell short of all 14 measured coefficients, typically by a third. Our checks add no k-points between the lines that a note describes, so a value can occasionally be off by several times what they show, above all where many bands cross near an edge, as in a supercell."}, "notes": ["Each mass is that of one parabolic band with as many electrons and the same conductivity or Seebeck coefficient.", "The values without an axis are for grains of all orientations side by side.", "While one sign of carrier conducts, the coefficient depends on how the relaxation time changes with energy, and not on its length. The second set of values has scattering in proportion to the density of states, which in doped crystals missed measurements by more, nearly always falling short, and sometimes had the wrong sign.", "The highest power factor is sought among the dopings of 10¹⁷ to 10²¹ per cm³ that give the coefficient the carriers' own sign, and leave the Fermi level within 0.5 eV of the gap.", "Doping only moves the Fermi level in the static crystal's bands, which is crude at 10²¹ per cm³. Phonon drag and polarons are left out, and whether the crystal can be so doped or so heated isn't calculated.", "The remaining notes are on the crystal's structure and ground state.", "The gap of a halide in r²SCAN+rVV10 is typically 25 to 35% too narrow, by our tests.", "With spin–orbit coupling a gap in r²SCAN+rVV10 is usually too narrow, so it needn't be nearer the real one than the gap without."], "caution": "The crystal's structure or ground state is in some doubt; see the notes after the results.", "values": {"net_doping_per_cm3": [1e+18, 1e+19, 1e+20, 1e+21], "seebeck_coefficient_microvolt_per_K": {"300 K": [-610, -414, -231, -89], "600 K": [-717, -519, -324, -142], "900 K": [-761, -562, -365, -171]}, "seebeck_coefficient_with_scattering_by_density_of_states_microvolt_per_K": {"300 K": [-511, -315, -139, -43], "600 K": [-633, -436, -244, -88], "900 K": [-697, -499, -303, -124]}, "seebeck_coefficient_by_axis_microvolt_per_K": {"a": {"300 K": [-599, -403, -222, -89], "600 K": [-718, -520, -325, -150], "900 K": [-770, -572, -375, -185]}, "b": {"300 K": [-589, -393, -211, -78], "600 K": [-703, -505, -310, -138], "900 K": [-756, -558, -361, -173]}, "c": {"300 K": [-619, -423, -239, -92], "600 K": [-722, -523, -327, -142], "900 K": [-761, -562, -364, -169]}}, "conductivity_over_relaxation_time_1e18_per_ohm_m_s": {"300 K": [0.019, 0.19, 1.8, 15], "600 K": [0.015, 0.15, 1.5, 13], "900 K": [0.012, 0.12, 1.2, 11]}, "conductivity_over_relaxation_time_by_axis_1e18_per_ohm_m_s": {"a": {"300 K": [0.0054, 0.054, 0.5, 3.9], "600 K": [0.0041, 0.041, 0.4, 3.5], "900 K": [0.0034, 0.034, 0.33, 3.0]}, "b": {"300 K": [0.014, 0.14, 1.2, 8.4], "600 K": [0.0093, 0.092, 0.9, 7.2], "900 K": [0.0071, 0.071, 0.7, 6.1]}, "c": {"300 K": [0.038, 0.38, 3.7, 32], "600 K": [0.031, 0.31, 3.1, 28], "900 K": [0.025, 0.25, 2.5, 23]}}, "fermi_level_above_the_conduction_band_bottom_eV": {"300 K": [-0.11, -0.05, 0.02, 0.12], "600 K": [-0.29, -0.18, -0.05, 0.1], "900 K": [-0.51, -0.33, -0.15, 0.06]}, "conductivity_mass_in_electron_masses": {"300 K": [1.5, 1.5, 1.6, 1.9], "600 K": [1.9, 1.9, 1.9, 2.2], "900 K": [2.4, 2.4, 2.4, 2.7]}, "seebeck_mass_in_electron_masses": {"300 K": [2.5, 2.5, 2.7, 3.1], "600 K": [2.8, 2.8, 2.9, 2.8], "900 K": [2.6, 2.6, 2.6, 2.5]}, "highest_power_factor_over_relaxation_time_1e10_W_per_m_K2_s": {"300 K": 13, "600 K": 27, "900 K": 31}, "doping_at_that_power_factor_per_cm3": {"300 K": 5e+20, "600 K": 7e+20, "900 K": 9e+20}, "seebeck_coefficient_at_that_power_factor_microvolt_per_K": {"300 K": -129, "600 K": -168, "900 K": -184}, "gap_of_these_bands_eV": 5.71}, "structure": {"cell": {"a": 4.894, "b": 6.444, "c": 8.974}, "sites": [["Te", "4a", 0.1484, -0.0064, 0.3707], ["F", "4a", 0.1214, 0.678, 0.252], ["F", "4a", 0.0099, 0.1161, 0.9391], ["F", "4a", 0.1641, 0.974, 0.6913], ["F", "4a", 0.2113, 0.745, 0.926]], "relaxed_in": "r²SCAN+rVV10", "starting_structure": "a measured one from the Crystallography Open Database"}, "ground_state": {"method": "r²SCAN+rVV10", "program": "dft", "energy_above_hull_meV_per_atom": 0, "magnetic_order": "none"}, "notes_on_the_results": {"notes": ["The bands are r²SCAN's, corrected by a fit to HSE06's own levels at 38 k-points. Near the edges the fit misses a point that is left out of it by about 1 meV, on average.", "The bands have a gap of 5.71 eV, against a gap of 4.82 eV in r²SCAN with spin–orbit coupling.", "Within 0.3 eV of their bottom, the conduction bands have minima at the zone-boundary point k = (0.5, 0, 0) (one valley), at a point near k = (0.01, 0.38, 0) (2 valleys, in one spin–orbit branch, 0.04 eV higher), at the zone-boundary point k = (0.5, 0, 0) (one valley, 0.11 eV higher), at Γ (one valley, in one spin–orbit branch, 0.11 eV higher) and further off at other points. Here k is in the reciprocal axes of the conventional cell. Valleys with a barrier of under 15 meV between them count as one. Where the coupling parts the spins, a valley that is named for a point may lie beside it. Where two bands cross, the interpolation can make the crossing look like a valley.", "The sums count the calculated bands' states within 1.2 eV of the band edges, with BoltzTraP2's limit on the Fermi function's argument (fd._FD_XMAX) set to 60. For the second set, our script finds the mean squared velocity at each energy in bins of 0.005 meV, on up to eight randomly shifted k-meshes.", "BoltzTraP2 interpolated the bands from 529 k-points that symmetry leaves distinct, and misses further points near the edges by about 1 meV. The crystal's lattice planes lie up to 9.0 Å apart, so each k-point near a band edge was put on a line of 12 across the zone, at right angles to those planes. As a check, the sums were repeated with lines of half as many, and with a Fourier series that is smoother from one line to the next, each time with other random shifts. That changes the given tables of Seebeck coefficients and conductivities by 3% or less, with a coefficient's size taken as at least 86 μV/K and at most 500.", "The remaining notes are on the crystal's structure and ground state.", "Its volume ends 12% smaller and its cell's a ends 9% shorter than in the measured structure from which it began. The calculation leaves out thermal and zero-point expansion."]}, "run_times": {"this_property": ["r²SCAN single point, 2 runs (20 atoms): 15 s (36 k-points) and 36 s (144 k-points) on 4 vCPUs (AMD EPYC).", "r²SCAN single point with band energies (20 atoms, 36 k-points, bands at 72 k-points): 20 s on 16 vCPUs (AMD EPYC).", "r²SCAN single point with band energies, 2 runs (20 atoms, 36 k-points): 25 s (bands at 20 k-points) and 25 s (bands at 19 k-points) on 4 vCPUs (AMD EPYC).", "r²SCAN+SOC single point with band energies, 11 runs (20 atoms, 36 k-points): from 18 s (bands at 4 k-points) to 1.9 min (bands at 73 k-points) on 16 vCPUs, summing to 12 min.", "Gaussian-process model of a hybrid's correction to the bands, 3 runs: 2 s each on 4 vCPUs (Intel Xeon), summing to 6 s.", "HSE06+SOC single point with band energies, 4 runs (20 atoms, 18 k-points, light settings): from 2.2 min (bands at 6 k-points) to 3.1 min (bands at 9 k-points) on 32 vCPUs (AMD EPYC), summing to 11 min.", "BoltzTraP2, band interpolation and Boltzmann transport, 3 runs (20 atoms, 16 bands): from 33 s (325 irreducible k-points) to 34 s (529 irreducible k-points) on 4 vCPUs (AMD EPYC), summing to 1.7 min.", "BoltzTraP2, band interpolation and search for valleys (20 atoms, 16 bands, 171 irreducible k-points): 4 s on 4 vCPUs (AMD EPYC).", "Together these used 9.2 vCPU-hours."]}}